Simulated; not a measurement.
{"formula": "LaRhC2", "space_group": "P4_1", "property": "surface energy and work function", "of": {"face": "(1 1 2)", "terminations": ["C, with C at 0.39 Å and LaC2 at 0.52 Å beneath it as cut", "Rh, with LaRh2 at 0.49 Å beneath it as cut"]}, "method": {"name": "r²SCAN on a slab", "program": "dft", "known_error": "In our r²SCAN tests, work functions were 0.2 eV too low on average and up to 0.7 (37 faces of 16 crystals), and five elements' mean surface energies within 21% of measurement; compounds' are untested."}, "notes": ["The surface stress is rough: in our test on one face of a metal, it went from 0.8 to 1.9 N/m with the mesh and the thickness.", "The slab's two sides differ, so its energy and stress are their means, and any pair of numbers is in the order of the terminations.", "The slab is bare and stoichiometric. A learned potential (PET-OMat) chose its cut and starting positions, from which r²SCAN relaxed it, with its middle held. A reconstruction may have been missed, and no other thickness was tried."], "caution": "The crystal's structure or ground state is in some doubt; see the notes after the results.", "structure": {"cell": {"a": 3.981, "c": 15.32}, "sites": [["La", "4a", 0.1509, 0.1501, 0], ["Rh", "4a", 0.34, 0.3512, 0.5938], ["C", "4a", 0.1561, 0.6554, 0.1373], ["C", "4a", 0.3317, 0.3521, 0.4589]], "relaxed_in": "r²SCAN", "starting_structure": "a calculated one from the Materials Project", "slab": {"atoms": 64, "thickness_A": 10.6, "surface_cell": {"a": 5.63, "b": 16.32, "gamma": 90.0}}}, "values": {"mean_surface_energy_J_per_m2": 1.19, "work_function_eV": [3.07, 3.02], "mean_tensile_surface_stress_averaged_over_directions_N_per_m": 0.3, "outer_atoms_move_out_from_slab_middle_A": [{"C": -0.41}, {"Rh": -0.25}]}, "ground_state": {"method": "r²SCAN", "program": "dft", "energy_above_hull_meV_per_atom": 0, "magnetic_order": "none"}, "notes_on_the_results": {"notes": ["The slab has a gap of 0.15 eV, at whose middle the Fermi level is taken.", "The cut breaks 17.4 La–C (2.83 to 2.94 Å), 13.1 La–Rh (3.13 to 3.21 Å) and 6.5 Rh–C (2.08 to 2.15 Å) bonds per nm², for the two new faces together.", "The remaining notes are on the crystal's structure and ground state.", "The ground state's bands, in r²SCAN, touch or overlap only slightly, and that functional can close a real gap."]}, "run_times": {"this_property": ["The learned potential PET-OMat, first guess at the structure, which DFT may not use (16 atoms): 7 s on 4 vCPUs (Intel Xeon).", "The learned potential PET-OMat, screening and relaxations of candidate slabs, 4 runs (at most 112 atoms): from 45 s (1 face) to 14 min (12 faces) on 16 vCPUs, summing to 17 min.", "r²SCAN relaxation in a fixed cell, 5 runs (cell with vacuum): from 68 s (16 atoms, 100 k-points, 7 steps) to 3.9 min (64 atoms, 21 k-points, 7 steps) on 16 vCPUs (AMD EPYC), summing to 12 min.", "r²SCAN single point, 9 runs: from 36 s (16 atoms, 980 k-points) to 3.1 min (64 atoms, 40 k-points, cell with vacuum) on 16 vCPUs (AMD EPYC), summing to 15 min.", "r²SCAN single point with band energies (64 atoms, 40 k-points, bands at 22 k-points, cell with vacuum): 4.8 min on 16 vCPUs (AMD EPYC).", "Together these used 13 vCPU-hours.", "These runs were for 5 cuts of its faces together."]}}